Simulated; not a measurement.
{"defect": "Al in place of Hf", "place": "1.6 Å into the amorphous HfO₂ from interface 2, amorphous HfO₂ over amorphous Al₂O₃", "stack": "amorphous HfO₂ on amorphous Al₂O₃", "series": ["Al on the Hf site of amorphous HfO₂ in a stack of amorphous HfO₂ on amorphous Al₂O₃, by its depth at interface 2, amorphous HfO₂ over amorphous Al₂O₃"], "model": "The clean cell has 250 atoms and is 11.0 × 11.0 Å in the plane. It repeats 12 Å of amorphous HfO₂ and 11 Å of amorphous Al₂O₃, with no vacuum. The periodic stack has 12 Å of amorphous HfO₂ and 11 Å of amorphous Al₂O₃, with two abrupt interfaces and no hydrogen. Both glasses were melted and quenched together, with walls to keep their cations from mixing, on the learned potential NEP89, and then annealed on the learned potential PET-MAD, while a restraint kept the layers from polarising along the normal. This one was chosen from 8 that r²SCAN relaxed, by their energies, gaps, built-in fields and odd coordinations. r²SCAN aged it by keeping whichever of 210 local disturbances lowered it, and relaxed its atoms and its period at a fixed area. It is one model of many possible local structures.", "method": "Plane-wave PAW DFT in our DFT code, with waves that fade out about a cutoff of 510 eV and end at 561, the one k-point (¼, ¼, ¼) and 0.01 eV of Gaussian smearing. The meta-GGA r²SCAN and the screened hybrid HSE06 each relaxed all the atoms, at a fixed lattice. The learned potential PET-MAD, which knows no charge, relaxed 52 starts near this site and proposed 20 forms. Rough neutral single points, and then the relaxed states' orbitals, suggested which charges could be stable with the Fermi level between about 0.0 and 5.8 eV on HSE06's scale below. No charge past ±4 was tried, nor past ±2 in a cell that differs from the clean one only by an O atom or an added H. r²SCAN relaxed the likeliest forms, and some that were built by rule, with the charge +3, +2, +1, 0 or −1. In each charge that it held, it also relaxed any new form among the lowest two that another learned potential found from those forms and 32 or more distortions. That search had two rounds, whose starts and forms are counted together, repeats included. The second had more and other distortions, and handed up to twice as many forms to r²SCAN. HSE06 relaxed the lowest of them and further starts, with the charge 0 or −1. Each charge's lowest state was then solved again, in every functional, with a free spin and a search for lower electronic states. A charge counts only if it stays at the defect. Its periodic images are removed by this study's own solution of Komsa and Pasquarello's model, with a Gaussian charge and a fitted dipole between layers of calculated permittivity, lined up at the far atoms. As a check, HSE06 relaxed each state again in a cell of twice the area, without that search. A layer's band edges are calculated apart, in the same functional on a k-mesh, and lined up by the potential at its inner atoms. They are the bulk material's, and lack a thin layer's confinement, though a monolayer's are those of the lone sheet. A crystal's have r²SCAN's shift from spin–orbit coupling, which nothing else has, and a glass's lie in the tails of its bands. No energy has vibrations or temperature.", "known_errors": "Against 10 measured levels of dangling bonds at Si and SiC under SiO₂, HSE06 was 0.58 eV off on average (28% of the gap). That failed our check, as it did no better between like cases than predicting no change. On Si its +1/0 levels were on average 0.31 eV too low (28%), and its 0/−1 levels 0.13 eV too high (12%). On SiC those of a C adatom over a second-layer C, which may not be the measured centre, were 2.01 eV too high (62%). Against 46 measured levels of main-group defects in bulk crystals, placed in the middle of such stacks' channels, HSE06 gave a value for 43, and was 0.13 eV off on average (7% of the gap). That missed our marks, but beat predicting no change between like cases. Against 24 measured levels of transition metals placed likewise, HSE06 was 0.18 eV off on average (13% of the gap). That passed our check. Against 9 measured levels in insulators, which are less surely assigned, HSE06 gave a value for 7, and was 0.54 eV off on average (8% of the insulator's calculated gap), mostly too low. That missed our marks, but beat predicting no change between like cases. Against 36 measured valence offsets at insulators, HSE06 was 0.73 eV off on average (36% of their size), mostly too low. That missed our marks, but beat predicting no change between like cases. HSE06's isotropic hyperfine couplings were a median of 22% from 9 measured ones. That missed our marks, but beat predicting no change between like cases. This stack's HSE06 barrier for electrons from amorphous HfO₂ into amorphous Al₂O₃, as a mean over its interfaces, is 0.35 eV (126%) under the difference of their measured barriers on Si, and has the opposite sign, so which side's band edge is the higher is probably wrong here. A 4×4 k-mesh moved r²SCAN's formation energies of seven defects by up to 0.03 eV (about 1%) in a stack on Si that is 12 Å wide, and a Si vacancy's by 0.18 eV (about 5%) in one of 11 Å. The search for forms had one round unless the method says two, and it can miss a lower one, above all in a glass. After one round, a harder search put some charge over 0.1 eV lower in r²SCAN in 18 of 70 random defects, by 0.55 eV on average (19% of those formation energies) and up to 1.3. After two, a third round did so in 8 of 50 others, by 0.47 eV on average (23% of those formation energies) and up to 1.0. A state with fewer than two unpaired electrons had our DFT code's light search for lower electronic states, and its standard one lowered none of 180 such states. In 139 defects, VASP's r²SCAN levels on the same structures differed by 0.02 eV on average (0.8% of the first layer's HSE06 gap).", "notes": ["In HSE06 these atoms have left their sites in the clean stack, by up to 2.6 Å: in charge −1, Al251. The energies and levels of such a charge include that rearrangement.", "A cell of twice the area moves HSE06's energy of charge −1 by +0.34 eV, so the values aren't converged to better than that.", "None of the other charges that were tried gave HSE06 a deep level in that range. This cell can't show a shallow level.", "In HSE06 the valence band of amorphous Al₂O₃ reaches into the gap of amorphous HfO₂, to 0.25 eV, so a level or a Fermi level under that lies in that band."], "conventions": "Edges, levels and orbitals count from each functional's own valence edge of amorphous HfO₂, where that layer comes nearest to the defect. A formation energy has the Fermi level there, and exchanges atoms with fcc Al and hcp Hf. A solid element has its r²SCAN structure, a dense k-mesh, and no spin unless it's Cr, Mn, Fe, Co or Ni. A hybrid's energy for a metal is a doubtful zero, as the program often warned there of an unstable state, and its search lowered Co and Ni by 0.1 to 0.3 eV an atom. Atoms keep their numbers in the clean stack. The near atoms' places count from the defect's centre, with z across the layers. Each is at its periodic image nearest that, so a bond may cross the cell's edge. An IAO charge is an atom's charge in our DFT code's intrinsic atomic orbitals.", "the_site_in_the_clean_stack_in_HSE06": {"atoms": [{"atom": "Hf38", "bonds_angstrom": ["O 1.994", "O 2.060", "O 2.072", "O 2.137", "O 2.202", "O 2.379", "O 2.624"], "iao_charge": 1.6}]}, "band_edges_eV": {"HSE06": {"amorphous HfO₂": {"valence": 0.0, "conduction": 5.55}, "amorphous Al₂O₃": {"valence": 0.25, "conduction": 5.69}}, "HISS": {"amorphous HfO₂": {"valence": 0.0, "conduction": 6.36}, "amorphous Al₂O₃": {"valence": 0.17, "conduction": 6.68}}, "TASK": {"amorphous HfO₂": {"valence": 0.0, "conduction": 5.32}, "amorphous Al₂O₃": {"valence": 0.33, "conduction": 6.44}}, "r²SCAN": {"amorphous HfO₂": {"valence": 0.0, "conduction": 4.44}, "amorphous Al₂O₃": {"valence": 0.35, "conduction": 4.72}}}, "lowest held charges as the Fermi level rises through the gap of amorphous HfO₂": {"HSE06": ["−1"], "HISS": ["−1"], "TASK": ["−1"], "r²SCAN": ["−1"]}, "charge_states": [{"charge": "−1", "formation_energy_eV": {"HSE06": 4.38, "HISS": 4.99, "r²SCAN": 3.67}, "in_HSE06": {"net_spin_moment_mu_B": 0, "atoms": [{"atom": "Al251", "bonds_angstrom": {"O219": 1.719, "O109": 1.777, "O202": 1.777, "O198": 1.866}, "bond_angles_degrees": [89.7, 100.7, 105.1, 107.6, 125.5, 130.1], "iao_charge": 1.23}, {"atom": "Hf10", "bonds_angstrom": {"O87": 1.992, "O70": 2.0, "O97": 2.024, "O42": 2.172, "O214": 2.248, "O198": 2.27}, "iao_charge": 1.59, "iao_charge_in_the_clean_stack": 1.63}, {"atom": "O219", "bonds_angstrom": {"Al251": 1.719, "Hf3": 2.083, "Hf16": 2.473}, "bond_angles_degrees": [101.8, 121.5, 123.1], "iao_charge": -0.87, "iao_charge_in_the_clean_stack": -0.8}, {"atom": "Hf28", "bonds_angstrom": {"O222": 1.965, "O58": 2.022, "O79": 2.085, "O57": 2.087, "O89": 2.13, "O184": 2.477}, "iao_charge": 1.59, "iao_charge_in_the_clean_stack": 1.58}, {"atom": "O90", "bonds_angstrom": {"Hf40": 2.079, "Hf6": 2.099, "Hf8": 2.208}, "bond_angles_degrees": [95.5, 109.8, 141.3], "iao_charge": -0.79, "iao_charge_in_the_clean_stack": -0.81}, {"atom": "Hf31", "bonds_angstrom": {"O58": 2.011, "O179": 2.018, "O51": 2.054, "O216": 2.092, "O215": 2.094, "O89": 2.202}, "iao_charge": 1.52, "iao_charge_in_the_clean_stack": 1.54}, {"atom": "O99", "bonds_angstrom": {"Hf19": 2.074, "Hf16": 2.15, "Hf21": 2.179}, "bond_angles_degrees": [98.3, 104.1, 113.0], "iao_charge": -0.81, "iao_charge_in_the_clean_stack": -0.82}, {"atom": "Hf36", "bonds_angstrom": {"O175": 2.046, "O47": 2.06, "O89": 2.112, "O51": 2.117, "O237": 2.139, "O184": 2.29, "O75": 2.535}, "iao_charge": 1.58, "iao_charge_in_the_clean_stack": 1.61}], "new_bonds_angstrom": {"Hf3–O86": 2.16, "Hf8–O90": 2.21, "Hf16–O219": 2.47, "Hf32–O214": 2.36, "Hf36–O184": 2.29, "O109–Al251": 1.78, "O198–Al251": 1.87, "O202–Al251": 1.78, "O219–Al251": 1.72}, "broken_bonds_angstrom": {"Hf10–O219": 3.01, "Hf28–O90": 3.0, "Hf31–O99": 2.97, "Hf36–O52": 3.09, "O86–Al161": 3.02}, "largest_move_of_a_host_atom_angstrom": {"within 5 Å": 1.02, "beyond": 0.68}, "included_correction_for_periodic_images_eV": 0.02, "near_atoms_angstrom": {"Al251": [0.0, 0.0, 0.0], "O219": [0.47, -0.98, 1.33], "O109": [-1.77, -0.03, -0.09], "O202": [0.42, -0.13, -1.72], "O198": [1.05, 1.54, 0.13], "Al144": [1.74, 1.42, -1.65], "Al170": [-1.03, -0.55, -2.66], "Hf30": [-2.54, 1.8, -0.79], "O46": [-0.95, -3.07, -0.36], "Hf10": [2.9, 0.79, 1.22], "O62": [-0.98, 2.97, -1.07], "O84": [-1.69, 0.29, 2.86], "O214": [3.15, 0.49, -1.0], "Hf3": [-0.03, -2.99, 1.5], "O177": [-2.13, 0.87, -2.56], "O70": [1.77, 0.76, 2.87], "O207": [-2.39, -2.09, 1.57], "Hf16": [0.21, -0.2, 3.67], "O87": [3.45, -1.12, 1.06], "O175": [0.12, -2.21, 3.52], "Hf21": [-2.17, 2.24, 3.43], "O222": [2.04, 4.02, 1.37], "O99": [-0.32, 1.73, 4.46], "O184": [1.49, -4.13, 2.47], "O75": [-1.34, -4.16, 2.57], "O97": [3.96, 1.78, 2.63], "O42": [4.96, 1.02, 0.57], "O58": [2.28, 3.32, 3.98], "Hf36": [0.35, -4.01, 4.46], "Hf28": [2.92, 4.9, 2.89], "O79": [4.1, -4.89, 1.66], "Hf19": [-1.08, 1.63, 6.39], "O51": [-0.29, 4.97, 4.52], "O47": [1.54, -3.01, 5.81], "O215": [2.05, 2.24, 6.26], "Hf31": [1.22, 4.02, 5.54], "O57": [4.89, 4.2, 2.99], "O89": [2.1, -5.18, 4.63], "O237": [-0.9, -4.16, 6.19], "O216": [-0.42, 3.64, 6.79], "Hf40": [3.17, -4.28, 6.3], "Hf6": [-4.83, 5.31, 4.17], "O90": [4.47, 5.38, 5.41], "O179": [1.92, 5.23, 7.0], "Hf8": [5.27, 3.99, 6.94]}}, "change of HSE06's formation energy in a cell of twice the area, eV": 0.34, "higher_forms_without_the_electronic_search": {"HSE06": [{"eV_higher": 0.16, "net_spin_moment_mu_B": 0, "new_bonds_angstrom": {"Hf3–O86": 2.42, "O86–Al251": 1.81, "O202–Al251": 1.71, "O214–Al251": 1.83, "O219–Al251": 1.79}, "broken_bonds_angstrom": {"O86–Al161": 2.82, "Al144–O202": 2.56}}], "r²SCAN": [{"eV_higher": 0.18, "net_spin_moment_mu_B": 0, "new_bonds_angstrom": {"Hf3–O86": 2.44, "O86–Al251": 1.81, "O202–Al251": 1.73, "O214–Al251": 1.83, "O219–Al251": 1.79}, "broken_bonds_angstrom": {"O86–Al161": 2.77}}, {"eV_higher": 0.22, "net_spin_moment_mu_B": 0, "new_bonds_angstrom": {"O86–Al251": 1.82, "O202–Al251": 1.74, "O214–Al251": 1.84, "O219–Al251": 1.8}}]}}], "to_add_to_HSE06's_formation_energies_eV": {"with Hf from amorphous HfO₂ that is in equilibrium with the element O": -10.39, "with Al from amorphous Al₂O₃ that is in equilibrium with the element O": 7.49}, "charges_tried_and_not_held": {"HSE06": {"0": "the charge or a change of bonds went elsewhere in the stack"}, "r²SCAN": {"+3": "a hole lay in the stack's own filled states, wholly or in part", "+2": "a hole lay in the stack's own filled states, wholly or in part", "+1": "the charge or a change of bonds went elsewhere in the stack", "0": "a hole lay in the stack's own filled states, wholly or in part"}}, "agreement_of_the_functionals": {"formation_energies_of_one_sign": "1 of 1"}, "run_times": ["r²SCAN relaxation in our DFT code, 17 runs (250 atoms): 68 to 932 s each on 16 vCPUs (AMD EPYC).", "search of the defect's forms with the learned potential PET-MAD, 2 runs (250 atoms): 194 to 289 s each on 16 vCPUs (Intel Xeon).", "r²SCAN single point with a search for lower states in our DFT code, 3 runs (250 atoms): 233 to 286 s each on 16 vCPUs (AMD EPYC).", "r²SCAN rough single points on the proposed forms in our DFT code, 4 runs (250 atoms): 98 to 182 s each on 16 vCPUs (AMD EPYC).", "relaxations with a learned potential, and not DFT, 2 runs (250 atoms): 7 to 18 s each on one shared H100.", "HSE06 relaxation in our DFT code, 3 runs (250 atoms): 434 to 788 s each on 16 vCPUs (AMD EPYC, Intel Xeon 6975P-C).", "HSE06 single point with a search for lower states in our DFT code (250 atoms): 50 s on one H200.", "HSE06 relaxation in our DFT code (250 atoms): 2,561 s on 32 vCPUs (AMD EPYC).", "HSE06 single point with a search for lower states in our DFT code (250 atoms): 1,841 s on 32 vCPUs (Intel Xeon).", "HISS single point with a search for lower states in our DFT code (250 atoms): 70 s on one H100.", "HISS single point with a search for lower states in our DFT code (250 atoms): 88 s on one H200.", "TASK single point with a search for lower states in our DFT code (250 atoms): 15 s on one H100.", "TASK single point with a search for lower states in our DFT code (250 atoms): 205 s on 16 vCPUs (AMD EPYC).", "r²SCAN relaxation in our DFT code (250 atoms): 15 s on one H100.", "HSE06 relaxation in our DFT code (500 atoms): 27 s on one H200.", "HSE06 relaxation in our DFT code (500 atoms): 61 s on one H100."]}